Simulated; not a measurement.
{"formula": "NaMg2TcN4", "space_group": "Pmn2_1", "property": "elastic stiffness", "method": {"name": "r²SCAN, from the stresses under strains of about 1% with the atoms relaxed, at 0 K", "program": "dft", "known_error": "In our tests of r²SCAN on semiconductors and insulators without moments, the bulk modulus was typically 6% from the measured one (167 crystals), and the shear modulus 4%, mostly too high (57)."}, "notes": ["The constants are the independent ones, in Voigt's notation, with x along a and y in the plane of a and b.", "The first three moduli are a polycrystal's, as Hill's means of Reuss's and Voigt's bounds, and they give the sound speeds and the Debye temperature. The hydrostatic bulk modulus is a single crystal's, in the limit of zero pressure. The minimum conductivity is Cahill's estimate of what vibrations alone would carry in the same solid fully disordered, at high temperature, and isn't the crystal's.", "An elastically stable crystal can still have unstable vibrations.", "The remaining notes are on the crystal's structure and ground state.", "The gap in r²SCAN is typically 20 to 30% too narrow, by our tests."], "values": {"bulk_modulus_GPa": 98.8, "shear_modulus_GPa": 45.1, "young_modulus_GPa": 118, "poisson_ratio": 0.3, "elastically_stable": true, "elastic_constants_GPa": {"C11": 163, "C12": 93.5, "C13": 74.9, "C22": 154, "C23": 55.3, "C33": 138, "C44": 38.8, "C55": 57.6, "C66": 59.3}, "density_g_per_cm3": 3.46, "hydrostatic_bulk_modulus_GPa": 97.3, "bulk_modulus_bounds_GPa": [97.3, 100], "shear_modulus_bounds_GPa": [43.7, 46.6], "universal_anisotropy_index": 0.37, "bulk_over_shear_modulus": 2.19, "young_moduli_along_x_y_z_GPa": [92.2, 99.2, 102], "linear_compressibilities_along_x_y_z_per_TPa": [1.84, 3.66, 4.78], "longitudinal_sound_speed_km_per_s": 6.78, "transverse_sound_speed_km_per_s": 3.61, "mean_sound_speed_km_per_s": 4.03, "debye_temperature_K": 504, "minimum_lattice_thermal_conductivity_W_per_m_K": 1.4}, "structure": {"cell": {"a": 7.127, "b": 5.668, "c": 5.356}, "sites": [["Na", "2a", 0, 0.1695, 0], ["Mg", "4b", 0.2454, 0.3241, 0.4852], ["Tc", "2a", 0, 0.8123, 0.4762], ["N", "2a", 0, 0.1275, 0.5431], ["N", "2a", 0, 0.771, 0.1436], ["N", "4b", 0.2049, 0.6717, 0.6011]], "relaxed_in": "r²SCAN", "starting_structure": "a calculated one from the Alexandria database"}, "ground_state": {"method": "r²SCAN", "program": "dft", "energy_above_hull_meV_per_atom": 0, "magnetic_order": "none"}, "run_times": {"this_property": ["r²SCAN relaxation in a fixed cell for the elastic constants, 7 runs (16 atoms, 96 k-points): from 8 s (1 step) to 29 s (5 steps) on 16 vCPUs, summing to 2.5 min."]}}